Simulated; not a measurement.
{"material": "amorphous Al₀.₆Er₀.₄O₁.₅ on GaN", "family": "amorphous insulators on GaN and silicon carbide", "design": {"channel": "GaN", "host": "Al", "guest": "Er", "share": 0.4, "nitrogen": 0}, "what": "one periodic stack of amorphous Al₀.₆Er₀.₄O₁.₅ and GaN(0001), with two interfaces", "formula": "Al29Er19Ga120H18N120O81", "method": "Quenched from the melt with the learned potential PET-MAD, and partly relaxed in r²SCAN (our DFT code) with the channel's inner planes held. The barriers use this stack's line-up, HSE06 edges for the channel, and dielectric-dependent PBE0 edges for the vibrating glass. The channel is two mirrored halves, whose backs are capped with hydrogen and face each other across a gap.", "check_against_measurements": {"summary": "Barriers for holes were compared with 18 photoemission values from three groups, mostly of simple oxides on GaN. A change of insulator within one group's values was 0.63 eV off, against 1.03 eV for predicting no change, but among the metal oxides alone it was hardly better than predicting no change. Barriers for electrons failed the same check (1.6 eV off, no better than no change), and oxynitrides, the interface's own dipole and the other properties are unchecked.", "properties": {"barrier for holes": {"bar": "missed, with an error in a change of 0.63 eV, where 0.5 was allowed and predicting no change gives 1.03", "least_change_taken_as_resolved": "0.65 eV"}}, "failed": {"barrier for electrons": "an error in a change of 1.63 eV, against a bar of 0.50 and 1.60 for predicting no change"}}, "known_limit": "Against 12 measured cases on GaN and SiC, ten of this method's conduction edges were within about 0.8 eV, as often high as low. MgO's was about 3 eV too low, and that of an oxide of Al and Ti 1.5 eV too high. So a change in the barrier for electrons between insulators was no better than predicting none. Where our DFT code holds a lanthanide's 4f shell in the core, it uses pslibrary's PAW files with an added f projector. That projector was set by agreement with VASP, so a repeat in VASP isn't wholly independent.", "caveats": ["The learned potential treated Er as Y. DFT has Er with its 4f shell in the core, so the edges leave out any 4f levels.", "By our own rule, a cell is partly crystallised if its cations' strongest Bragg peak is over half a perfect crystal's. Glassy ones have 0.15 to 0.4 of it, and some lie between.", "The hybrid's gaps of these glasses can miss those of real films by about 2 eV either way. Silica's is 9.9 eV against a measured 8.9 (Afanas'ev and Stesmans, 2000), and MgO's barriers on GaN are 2.3 eV for holes and 0.1 for electrons, against a measured 1.2 and 2.8 (Supardan and colleagues, 2019)."], "against_photoemission": "This very pair wasn't compared. In the check's Al₂O₃ on GaN, the insulator's conduction edge over the channel's valence edge is 0.13 eV above the median of 3 series of measurements (whose values span 0.8 eV), and the barrier for holes is within 0.1 eV of the median of 2 series of measurements (whose values span 0.8 eV). In the check's Al₀.₆₄Ti₀.₃₆O₁.₆₈ on GaN, the insulator's conduction edge over the channel's valence edge is 1.55 eV above one group's measured value, and the barrier for holes is 0.66 eV above one group's measured value. This design may miss by another amount.", "quench_ps": 13.8, "partly_crystallised": false, "strongest_bragg_peak_of_the_cations": 0.154, "barriers_ev": {"electrons": 1.805, "holes": 1.583}, "r2scan_gap_at_one_k_point_ev": 2.293, "largest_force_left_ev_angstrom": 0.075, "structure_from_learned_potential": {"lattice_angstrom": [[9.567, 5.524, 0.0], [-9.567, 5.524, 0.0], [0.0, 0.0, 46.56]], "sites_fractional": [["Ga", 0.0058, 0.5008, 0.6028], ["Ga", 0.1736, 0.8323, 0.6016], ["Ga", 0.0096, 0.0024, 0.6003], ["Ga", 0.1707, 0.3365, 0.6029], ["Ga", 0.3441, 0.6728, 0.6023], ["Ga", 0.3377, 0.1719, 0.6056], ["Ga", 0.5032, 0.4992, 0.6024], ["Ga", 0.6692, 0.8332, 0.6013], ["Ga", 0.5016, 0.0065, 0.6046], ["Ga", 0.6749, 0.3341, 0.6032], ["Ga", 0.8395, 0.6713, 0.6011], ["Ga", 0.8381, 0.1635, 0.6006], ["N", 0.1735, 0.6651, 0.5885], ["N", 0.3355, 0.0046, 0.5896], ["N", 0.1727, 0.1717, 0.5888], ["N", 0.3381, 0.5031, 0.5892], ["N", 0.5059, 0.8408, 0.5892], ["N", 0.506, 0.3326, 0.5897], ["N", 0.669, 0.6672, 0.5884], ["N", 0.8387, 0.9964, 0.588], ["N", 0.6717, 0.1672, 0.589], ["N", 0.8402, 0.5027, 0.5891], ["N", 0.0081, 0.8357, 0.5881], ["N", 0.0027, 0.3335, 0.5887], ["Ga", 0.1674, 0.6662, 0.5467], ["Ga", 0.334, 0.0014, 0.5475], ["Ga", 0.1684, 0.1679, 0.5469], ["Ga", 0.3339, 0.5005, 0.547], ["Ga", 0.5005, 0.8349, 0.547], ["Ga", 0.5004, 0.3324, 0.5475], ["Ga", 0.6666, 0.6664, 0.5466], ["Ga", 0.8338, 0.9993, 0.5462], ["Ga", 0.6666, 0.1665, 0.547], ["Ga", 0.8341, 0.4997, 0.547], ["Ga", 0.0013, 0.8335, 0.5463], ["Ga", 0.0007, 0.3338, 0.5468], ["N", 0.0, 0.5, 0.5331], ["N", 0.1667, 0.8333, 0.5331], ["N", 0.0, 0.0, 0.5331], ["N", 0.1667, 0.3333, 0.5331], ["N", 0.3333, 0.6667, 0.5331], ["N", 0.3333, 0.1667, 0.5331], ["N", 0.5, 0.5, 0.5331], ["N", 0.6667, 0.8333, 0.5331], ["N", 0.5, 0.0, 0.5331], ["N", 0.6667, 0.3333, 0.5331], ["N", 0.8333, 0.6667, 0.5331], ["N", 0.8333, 0.1667, 0.5331], ["Ga", 0.0, 0.5, 0.491], ["Ga", 0.1667, 0.8333, 0.491], ["Ga", 0.0, 0.0, 0.491], ["Ga", 0.1667, 0.3333, 0.491], ["Ga", 0.3333, 0.6667, 0.491], ["Ga", 0.3333, 0.1667, 0.491], ["Ga", 0.5, 0.5, 0.491], ["Ga", 0.6667, 0.8333, 0.491], ["Ga", 0.5, 0.0, 0.491], ["Ga", 0.6667, 0.3333, 0.491], ["Ga", 0.8333, 0.6667, 0.491], ["Ga", 0.8333, 0.1667, 0.491], ["N", 0.1667, 0.6667, 0.4773], ["N", 0.3333, 1.0, 0.4773], ["N", 0.1667, 0.1667, 0.4773], ["N", 0.3333, 0.5, 0.4773], ["N", 0.5, 0.8333, 0.4773], ["N", 0.5, 0.3333, 0.4773], ["N", 0.6667, 0.6667, 0.4773], ["N", 0.8333, 1.0, 0.4773], ["N", 0.6667, 0.1667, 0.4773], ["N", 0.8333, 0.5, 0.4773], ["N", 0.0, 0.8333, 0.4773], ["N", 1.0, 0.3333, 0.4773], ["Ga", 0.1667, 0.6667, 0.4353], ["Ga", 0.3333, 1.0, 0.4353], ["Ga", 0.1667, 0.1667, 0.4353], ["Ga", 0.3333, 0.5, 0.4353], ["Ga", 0.5, 0.8333, 0.4353], ["Ga", 0.5, 0.3333, 0.4353], ["Ga", 0.6667, 0.6667, 0.4353], ["Ga", 0.8333, 1.0, 0.4353], ["Ga", 0.6667, 0.1667, 0.4353], ["Ga", 0.8333, 0.5, 0.4353], ["Ga", 0.0, 0.8333, 0.4353], ["Ga", 1.0, 0.3333, 0.4353], ["N", 0.0, 0.5, 0.4215], ["N", 0.1667, 0.8333, 0.4215], ["N", 0.0, 0.0, 0.4215], ["N", 0.1667, 0.3333, 0.4215], ["N", 0.3333, 0.6667, 0.4215], ["N", 0.3333, 0.1667, 0.4215], ["N", 0.5, 0.5, 0.4215], ["N", 0.6667, 0.8333, 0.4215], ["N", 0.5, 0.0, 0.4215], ["N", 0.6667, 0.3333, 0.4215], ["N", 0.8333, 0.6667, 0.4215], ["N", 0.8333, 0.1667, 0.4215], ["Ga", 0.0, 0.5, 0.3795], ["Ga", 0.1667, 0.8333, 0.3795], ["Ga", 0.0, 0.0, 0.3795], ["Ga", 0.1667, 0.3333, 0.3795], ["Ga", 0.3333, 0.6667, 0.3795], ["Ga", 0.3333, 0.1667, 0.3795], ["Ga", 0.5, 0.5, 0.3795], ["Ga", 0.6667, 0.8333, 0.3795], ["Ga", 0.5, 0.0, 0.3795], ["Ga", 0.6667, 0.3333, 0.3795], ["Ga", 0.8333, 0.6667, 0.3795], ["Ga", 0.8333, 0.1667, 0.3795], ["N", 0.1667, 0.6667, 0.3657], ["N", 0.3333, 1.0, 0.3657], ["N", 0.1667, 0.1667, 0.3657], ["N", 0.3333, 0.5, 0.3657], ["N", 0.5, 0.8333, 0.3657], ["N", 0.5, 0.3333, 0.3657], ["N", 0.6667, 0.6667, 0.3657], ["N", 0.8333, 1.0, 0.3657], ["N", 0.6667, 0.1667, 0.3657], ["N", 0.8333, 0.5, 0.3657], ["N", 0.0, 0.8333, 0.3657], ["N", 1.0, 0.3333, 0.3657], ["H", 0.3333, 1.0, 0.3438], ["H", 0.1667, 0.1667, 0.3438], ["H", 0.3333, 0.5, 0.3438], ["H", 0.5, 0.8333, 0.3438], ["H", 0.6667, 0.6667, 0.3438], ["H", 0.6667, 0.1667, 0.3438], ["H", 0.8333, 0.5, 0.3438], ["H", 0.0, 0.8333, 0.3438], ["H", 1.0, 0.3333, 0.3438], ["Ga", 0.997, 0.5006, 0.001], ["Ga", 0.164, 0.8293, 0.9987], ["Ga", 0.0005, 0.0028, 0.0011], ["Ga", 0.1619, 0.3355, 0.9967], ["Ga", 0.3332, 0.663, 0.9989], ["Ga", 0.3286, 0.1648, 0.9956], ["Ga", 0.4908, 0.4858, 0.0011], ["Ga", 0.672, 0.8348, 0.0006], ["Ga", 0.4956, 0.9973, 0.0079], ["Ga", 0.665, 0.3351, 0.999], ["Ga", 0.8307, 0.6703, 0.0007], ["Ga", 0.8328, 0.1662, 0.0004], ["N", 0.167, 0.6653, 0.0132], ["N", 0.3287, 0.9995, 0.0132], ["N", 0.1698, 0.1723, 0.0123], ["N", 0.3293, 0.4966, 0.0136], ["N", 0.5014, 0.8325, 0.0139], ["N", 0.4959, 0.322, 0.0137], ["N", 0.6593, 0.6599, 0.014], ["N", 0.8329, 0.0025, 0.0149], ["N", 0.6636, 0.1672, 0.0133], ["N", 0.829, 0.5004, 0.0136], ["N", 0.0005, 0.8321, 0.0143], ["N", 0.9965, 0.334, 0.0143], ["Ga", 0.167, 0.6667, 0.0553], ["Ga", 0.3303, 0.0007, 0.0559], ["Ga", 0.1681, 0.1688, 0.0546], ["Ga", 0.332, 0.4988, 0.0552], ["Ga", 0.5002, 0.831, 0.0564], ["Ga", 0.4991, 0.331, 0.0554], ["Ga", 0.6656, 0.6652, 0.0558], ["Ga", 0.8337, 0.0006, 0.0562], ["Ga", 0.6685, 0.1689, 0.0563], ["Ga", 0.8329, 0.5002, 0.0557], ["Ga", 0.0002, 0.833, 0.0558], ["Ga", 0.0009, 0.3337, 0.0556], ["N", 0.0, 0.5, 0.0695], ["N", 0.1667, 0.8333, 0.0695], ["N", 0.0, 0.0, 0.0695], ["N", 0.1667, 0.3333, 0.0695], ["N", 0.3333, 0.6667, 0.0695], ["N", 0.3333, 0.1667, 0.0695], ["N", 0.5, 0.5, 0.0695], ["N", 0.6667, 0.8333, 0.0695], ["N", 0.5, 0.0, 0.0695], ["N", 0.6667, 0.3333, 0.0695], ["N", 0.8333, 0.6667, 0.0695], ["N", 0.8333, 0.1667, 0.0695], ["Ga", 0.0, 0.5, 0.1116], ["Ga", 0.1667, 0.8333, 0.1116], ["Ga", 0.0, 0.0, 0.1116], ["Ga", 0.1667, 0.3333, 0.1116], ["Ga", 0.3333, 0.6667, 0.1116], ["Ga", 0.3333, 0.1667, 0.1116], ["Ga", 0.5, 0.5, 0.1116], ["Ga", 0.6667, 0.8333, 0.1116], ["Ga", 0.5, 0.0, 0.1116], ["Ga", 0.6667, 0.3333, 0.1116], ["Ga", 0.8333, 0.6667, 0.1116], ["Ga", 0.8333, 0.1667, 0.1116], ["N", 0.1667, 0.6667, 0.1253], ["N", 0.3333, 1.0, 0.1253], ["N", 0.1667, 0.1667, 0.1253], ["N", 0.3333, 0.5, 0.1253], ["N", 0.5, 0.8333, 0.1253], ["N", 0.5, 0.3333, 0.1253], ["N", 0.6667, 0.6667, 0.1253], ["N", 0.8333, 1.0, 0.1253], ["N", 0.6667, 0.1667, 0.1253], ["N", 0.8333, 0.5, 0.1253], ["N", 0.0, 0.8333, 0.1253], ["N", 1.0, 0.3333, 0.1253], ["Ga", 0.1667, 0.6667, 0.1673], ["Ga", 0.3333, 1.0, 0.1673], ["Ga", 0.1667, 0.1667, 0.1673], ["Ga", 0.3333, 0.5, 0.1673], ["Ga", 0.5, 0.8333, 0.1673], ["Ga", 0.5, 0.3333, 0.1673], ["Ga", 0.6667, 0.6667, 0.1673], ["Ga", 0.8333, 1.0, 0.1673], ["Ga", 0.6667, 0.1667, 0.1673], ["Ga", 0.8333, 0.5, 0.1673], ["Ga", 0.0, 0.8333, 0.1673], ["Ga", 1.0, 0.3333, 0.1673], ["N", 0.0, 0.5, 0.1811], ["N", 0.1667, 0.8333, 0.1811], ["N", 0.0, 0.0, 0.1811], ["N", 0.1667, 0.3333, 0.1811], ["N", 0.3333, 0.6667, 0.1811], ["N", 0.3333, 0.1667, 0.1811], ["N", 0.5, 0.5, 0.1811], ["N", 0.6667, 0.8333, 0.1811], ["N", 0.5, 0.0, 0.1811], ["N", 0.6667, 0.3333, 0.1811], ["N", 0.8333, 0.6667, 0.1811], ["N", 0.8333, 0.1667, 0.1811], ["Ga", 0.0, 0.5, 0.2231], ["Ga", 0.1667, 0.8333, 0.2231], ["Ga", 0.0, 0.0, 0.2231], ["Ga", 0.1667, 0.3333, 0.2231], ["Ga", 0.3333, 0.6667, 0.2231], ["Ga", 0.3333, 0.1667, 0.2231], ["Ga", 0.5, 0.5, 0.2231], ["Ga", 0.6667, 0.8333, 0.2231], ["Ga", 0.5, 0.0, 0.2231], ["Ga", 0.6667, 0.3333, 0.2231], ["Ga", 0.8333, 0.6667, 0.2231], ["Ga", 0.8333, 0.1667, 0.2231], ["N", 0.1667, 0.6667, 0.2369], ["N", 0.3333, 1.0, 0.2369], ["N", 0.1667, 0.1667, 0.2369], ["N", 0.3333, 0.5, 0.2369], ["N", 0.5, 0.8333, 0.2369], ["N", 0.5, 0.3333, 0.2369], ["N", 0.6667, 0.6667, 0.2369], ["N", 0.8333, 1.0, 0.2369], ["N", 0.6667, 0.1667, 0.2369], ["N", 0.8333, 0.5, 0.2369], ["N", 0.0, 0.8333, 0.2369], ["N", 1.0, 0.3333, 0.2369], ["H", 0.3333, 1.0, 0.2588], ["H", 0.1667, 0.1667, 0.2588], ["H", 0.3333, 0.5, 0.2588], ["H", 0.5, 0.8333, 0.2588], ["H", 0.6667, 0.6667, 0.2588], ["H", 0.6667, 0.1667, 0.2588], ["H", 0.8333, 0.5, 0.2588], ["H", 0.0, 0.8333, 0.2588], ["H", 1.0, 0.3333, 0.2588], ["O", 0.048, 0.6151, 0.7408], ["O", 0.8633, 0.555, 0.9087], ["O", 0.1782, 0.7356, 0.6908], ["O", 0.3657, 0.6747, 0.9607], ["Al", 0.4982, 0.3214, 0.9373], ["O", 0.1949, 0.5219, 0.6845], ["O", 0.1206, 0.9477, 0.8522], ["O", 0.6918, 0.1509, 0.7683], ["O", 0.6556, 0.7586, 0.8067], ["O", 0.4335, 0.4709, 0.866], ["O", 0.2876, 0.9379, 0.9078], ["Er", 0.2518, 0.8349, 0.7681], ["Al", 0.956, 0.484, 0.889], ["O", 0.5867, 0.3711, 0.8525], ["Al", 0.3562, 0.5915, 0.7539], ["O", 0.3545, 0.9627, 0.7326], ["Al", 0.1981, 0.9705, 0.937], ["Er", 0.3611, 0.4367, 0.6778], ["O", 0.3165, 0.1864, 0.6445], ["Al", 0.8686, 0.8512, 0.9433], ["O", 0.6076, 0.8137, 0.8579], ["Al", 0.7441, 0.7997, 0.8408], ["O", 0.2542, 0.3661, 0.827], ["O", 0.6073, 0.1474, 0.8343], ["Al", 0.7114, 0.3327, 0.8384], ["O", 0.6907, 0.878, 0.7476], ["O", 0.852, 0.3541, 0.8603], ["O", 0.8664, 0.9861, 0.691], ["O", 0.3404, 0.8503, 0.8505], ["O", 0.1847, 0.9813, 0.7874], ["O", 0.8416, 0.6589, 0.6997], ["O", 0.7315, 0.6464, 0.8574], ["O", 0.0062, 0.0009, 0.642], ["O", 0.7592, 0.0451, 0.8145], ["O", 0.0016, 0.99, 0.9632], ["O", 0.9652, 0.4936, 0.9608], ["O", 0.6776, 0.8505, 0.6422], ["Al", 0.9763, 0.3433, 0.9469], ["Er", 0.9348, 0.768, 0.8834], ["Er", 0.2757, 0.734, 0.9249], ["O", 0.5165, 0.2116, 0.9091], ["Er", 0.7336, 0.5933, 0.8003], ["O", 0.1203, 0.7405, 0.8105], ["O", 0.3311, 0.1819, 0.8304], ["Al", 0.119, 0.3038, 0.759], ["O", 0.5705, 0.4788, 0.9142], ["O", 0.7834, 0.4215, 0.8054], ["O", 0.5471, 0.9229, 0.6888], ["Al", 0.0509, 0.0671, 0.8497], ["Er", 0.3805, 0.0537, 0.8673], ["O", 0.1672, 0.3377, 0.6425], ["O", 0.1278, 0.3538, 0.9591], ["O", 0.4656, 0.4369, 0.9628], ["O", 0.1727, 0.7986, 0.6405], ["Er", 0.4589, 0.7634, 0.8234], ["Al", 0.4189, 0.3676, 0.8344], ["Al", 0.6219, 0.0717, 0.8017], ["Al", 0.8821, 0.5973, 0.7315], ["Al", 0.831, 0.5242, 0.9452], ["Al", 0.1959, 0.4648, 0.8098], ["Al", 0.5884, 0.3136, 0.7227], ["O", 0.0269, 0.8905, 0.9201], ["O", 0.0565, 0.2095, 0.8684], ["O", 0.3457, 0.7245, 0.7364], ["Al", 0.1954, 0.6597, 0.6579], ["O", 0.9759, 0.1577, 0.7444], ["O", 0.1694, 0.9957, 0.6859], ["O", 0.8233, 0.1926, 0.9618], ["Al", 0.1625, 0.1215, 0.6641], ["O", 0.845, 0.1374, 0.6399], ["O", 0.7476, 0.7947, 0.9114], ["O", 0.5023, 0.0346, 0.6432], ["O", 0.4681, 0.7418, 0.9087], ["Al", 0.0585, 0.3742, 0.6649], ["Al", 0.8442, 0.9878, 0.6541], ["Al", 0.0769, 0.8726, 0.8158], ["O", 0.1975, 0.4582, 0.7381], ["O", 0.8775, 0.9456, 0.8598], ["Al", 0.1705, 0.7058, 0.8442], ["O", 0.3349, 0.1475, 0.9547], ["Er", 0.6835, 0.5075, 0.6637], ["O", 0.1473, 0.2284, 0.691], ["O", 0.8968, 0.8078, 0.8135], ["O", 0.8464, 0.6849, 0.6401], ["O", 0.5064, 0.4972, 0.6416], ["Er", 0.673, 0.7059, 0.7243], ["O", 0.0289, 0.6478, 0.8668], ["O", 0.893, 0.3257, 0.9133], ["O", 0.0474, 0.0896, 0.8119], ["O", 0.8087, 0.6633, 0.7565], ["O", 0.0515, 0.3633, 0.7875], ["O", 0.2105, 0.5696, 0.8399], ["Er", 0.8387, 0.9554, 0.784], ["Er", 0.6796, 0.1759, 0.9258], ["Er", 0.8593, 0.3584, 0.7689], ["O", 0.8317, 0.6725, 0.9601], ["Er", 0.8242, 0.1344, 0.8595], ["O", 0.4829, 0.5447, 0.7487], ["Al", 0.5265, 0.7872, 0.6659], ["O", 0.5117, 0.2932, 0.7554], ["O", 0.2562, 0.2764, 0.7718], ["Al", 0.6356, 0.8509, 0.8944], ["Er", 0.6946, 0.1687, 0.6674], ["O", 0.7039, 0.8277, 0.9625], ["O", 0.775, 0.4145, 0.7306], ["O", 0.3253, 0.6051, 0.7899], ["O", 0.0418, 0.5039, 0.6429], ["Al", 0.2193, 0.1482, 0.7998], ["Al", 0.4429, 0.3889, 0.7678], ["Er", 0.5389, 0.6405, 0.9401], ["Er", 0.3587, 0.982, 0.6855], ["O", 0.4695, 0.9166, 0.7898], ["Al", 0.5991, 0.4996, 0.8773], ["O", 0.1951, 0.8388, 0.9599], ["O", 0.5085, 0.4491, 0.8024], ["Er", 0.2207, 0.4275, 0.8737], ["O", 0.9243, 0.2692, 0.6897], ["O", 0.6698, 0.3583, 0.957], ["O", 0.5351, 0.4057, 0.6989], ["O", 0.366, 0.7019, 0.6436], ["O", 0.7052, 0.3444, 0.6429], ["O", 0.5732, 0.1672, 0.7043], ["Al", 0.1818, 0.6105, 0.7173], ["O", 0.1379, 0.5363, 0.9007], ["Al", 0.975, 0.153, 0.7063], ["Er", 0.0148, 0.7987, 0.6706], ["Er", 0.5578, 0.9748, 0.7361], ["O", 0.527, 0.6589, 0.6882], ["O", 0.6869, 0.0299, 0.8959]]}, "structure_after_r2scan": {"lattice_angstrom": [[9.567, 5.524, 0.0], [-9.567, 5.524, 0.0], [0.0, 0.0, 46.56]], "sites_fractional": [["Ga", 0.0054, 0.5011, 0.603], ["Ga", 0.1723, 0.832, 0.6018], ["Ga", 0.0082, 0.0025, 0.6007], ["Ga", 0.1701, 0.337, 0.6031], ["Ga", 0.3433, 0.673, 0.6025], ["Ga", 0.3363, 0.1717, 0.6057], ["Ga", 0.5028, 0.4992, 0.6027], ["Ga", 0.6678, 0.8332, 0.6016], ["Ga", 0.5006, 0.0071, 0.6051], ["Ga", 0.6739, 0.3348, 0.6038], ["Ga", 0.8391, 0.6716, 0.6017], ["Ga", 0.8363, 0.1636, 0.6008], ["N", 0.1731, 0.6653, 0.5885], ["N", 0.3346, 0.0044, 0.5898], ["N", 0.1714, 0.1717, 0.5888], ["N", 0.3381, 0.5038, 0.5893], ["N", 0.5051, 0.8412, 0.5893], ["N", 0.5052, 0.3327, 0.5898], ["N", 0.6688, 0.6676, 0.5887], ["N", 0.8375, 0.9965, 0.5881], ["N", 0.6706, 0.1682, 0.5892], ["N", 0.8397, 0.503, 0.5893], ["N", 0.0072, 0.836, 0.5883], ["N", 0.0018, 0.3335, 0.5889], ["Ga", 0.1674, 0.6662, 0.5468], ["Ga", 0.3339, 0.0015, 0.5477], ["Ga", 0.1682, 0.1679, 0.5471], ["Ga", 0.3339, 0.5006, 0.5472], ["Ga", 0.5005, 0.8351, 0.5472], ["Ga", 0.5004, 0.3325, 0.5477], ["Ga", 0.6666, 0.6665, 0.5468], ["Ga", 0.8338, 0.9993, 0.5464], ["Ga", 0.6664, 0.1668, 0.5473], ["Ga", 0.834, 0.4999, 0.5473], ["Ga", 0.0011, 0.8336, 0.5466], ["Ga", 0.0006, 0.3338, 0.547], ["N", 0.0, 0.5, 0.5331], ["N", 0.1667, 0.8333, 0.5331], ["N", 0.0, 0.0, 0.5331], ["N", 0.1667, 0.3333, 0.5331], ["N", 0.3333, 0.6667, 0.5331], ["N", 0.3333, 0.1667, 0.5331], ["N", 0.5, 0.5, 0.5331], ["N", 0.6667, 0.8333, 0.5331], ["N", 0.5, 0.0, 0.5331], ["N", 0.6667, 0.3333, 0.5331], ["N", 0.8333, 0.6667, 0.5331], ["N", 0.8333, 0.1667, 0.5331], ["Ga", 0.0, 0.5, 0.491], ["Ga", 0.1667, 0.8333, 0.491], ["Ga", 0.0, 0.0, 0.491], ["Ga", 0.1667, 0.3333, 0.491], ["Ga", 0.3333, 0.6667, 0.491], ["Ga", 0.3333, 0.1667, 0.491], ["Ga", 0.5, 0.5, 0.491], ["Ga", 0.6667, 0.8333, 0.491], ["Ga", 0.5, 0.0, 0.491], ["Ga", 0.6667, 0.3333, 0.491], ["Ga", 0.8333, 0.6667, 0.491], ["Ga", 0.8333, 0.1667, 0.491], ["N", 0.1667, 0.6667, 0.4773], ["N", 0.3333, 1.0, 0.4773], ["N", 0.1667, 0.1667, 0.4773], ["N", 0.3333, 0.5, 0.4773], ["N", 0.5, 0.8333, 0.4773], ["N", 0.5, 0.3333, 0.4773], ["N", 0.6667, 0.6667, 0.4773], ["N", 0.8333, 1.0, 0.4773], ["N", 0.6667, 0.1667, 0.4773], ["N", 0.8333, 0.5, 0.4773], ["N", 0.0, 0.8333, 0.4773], ["N", 1.0, 0.3333, 0.4773], ["Ga", 0.1667, 0.6667, 0.4353], ["Ga", 0.3333, 1.0, 0.4353], ["Ga", 0.1667, 0.1667, 0.4353], ["Ga", 0.3333, 0.5, 0.4353], ["Ga", 0.5, 0.8333, 0.4353], ["Ga", 0.5, 0.3333, 0.4353], ["Ga", 0.6667, 0.6667, 0.4353], ["Ga", 0.8333, 1.0, 0.4353], ["Ga", 0.6667, 0.1667, 0.4353], ["Ga", 0.8333, 0.5, 0.4353], ["Ga", 0.0, 0.8333, 0.4353], ["Ga", 1.0, 0.3333, 0.4353], ["N", 0.0, 0.5, 0.4215], ["N", 0.1667, 0.8333, 0.4215], ["N", 0.0, 0.0, 0.4215], ["N", 0.1667, 0.3333, 0.4215], ["N", 0.3333, 0.6667, 0.4215], ["N", 0.3333, 0.1667, 0.4215], ["N", 0.5, 0.5, 0.4215], ["N", 0.6667, 0.8333, 0.4215], ["N", 0.5, 0.0, 0.4215], ["N", 0.6667, 0.3333, 0.4215], ["N", 0.8333, 0.6667, 0.4215], ["N", 0.8333, 0.1667, 0.4215], ["Ga", 0.0, 0.5, 0.3795], ["Ga", 0.1667, 0.8333, 0.3795], ["Ga", 0.0, 0.0, 0.3795], ["Ga", 0.1667, 0.3333, 0.3795], ["Ga", 0.3333, 0.6667, 0.3795], ["Ga", 0.3333, 0.1667, 0.3795], ["Ga", 0.5, 0.5, 0.3795], ["Ga", 0.6667, 0.8333, 0.3795], ["Ga", 0.5, 0.0, 0.3795], ["Ga", 0.6667, 0.3333, 0.3795], ["Ga", 0.8333, 0.6667, 0.3795], ["Ga", 0.8333, 0.1667, 0.3795], ["N", 0.1667, 0.6667, 0.3657], ["N", 0.3333, 1.0, 0.3657], ["N", 0.1667, 0.1667, 0.3657], ["N", 0.3333, 0.5, 0.3657], ["N", 0.5, 0.8333, 0.3657], ["N", 0.5, 0.3333, 0.3657], ["N", 0.6667, 0.6667, 0.3657], ["N", 0.8333, 1.0, 0.3657], ["N", 0.6667, 0.1667, 0.3657], ["N", 0.8333, 0.5, 0.3657], ["N", 0.0, 0.8333, 0.3657], ["N", 1.0, 0.3333, 0.3657], ["H", 0.3333, 1.0, 0.3438], ["H", 0.1667, 0.1667, 0.3438], ["H", 0.3333, 0.5, 0.3438], ["H", 0.5, 0.8333, 0.3438], ["H", 0.6667, 0.6667, 0.3438], ["H", 0.6667, 0.1667, 0.3438], ["H", 0.8333, 0.5, 0.3438], ["H", 0.0, 0.8333, 0.3438], ["H", 1.0, 0.3333, 0.3438], ["Ga", 0.9951, 0.5004, 0.0008], ["Ga", 0.1633, 0.8291, 0.9982], ["Ga", 0.9971, 0.0023, 0.0005], ["Ga", 0.1595, 0.3345, 0.9965], ["Ga", 0.3305, 0.6618, 0.9985], ["Ga", 0.3262, 0.1635, 0.9954], ["Ga", 0.4892, 0.4859, 0.0008], ["Ga", 0.6689, 0.8328, 0.0006], ["Ga", 0.4942, 0.9973, 0.0077], ["Ga", 0.6635, 0.3357, 0.9988], ["Ga", 0.8292, 0.6704, 0.0006], ["Ga", 0.8298, 0.1653, 0.9999], ["N", 0.1652, 0.665, 0.013], ["N", 0.3271, 0.999, 0.0131], ["N", 0.1673, 0.171, 0.012], ["N", 0.3272, 0.4958, 0.0135], ["N", 0.4988, 0.8316, 0.0137], ["N", 0.494, 0.3218, 0.0134], ["N", 0.6581, 0.6592, 0.0142], ["N", 0.8296, 0.0016, 0.0148], ["N", 0.6621, 0.1678, 0.0132], ["N", 0.8277, 0.5006, 0.0136], ["N", 0.9998, 0.8328, 0.0138], ["N", 0.9941, 0.3332, 0.014], ["Ga", 0.1667, 0.6667, 0.0551], ["Ga", 0.3298, 0.0006, 0.0558], ["Ga", 0.1676, 0.1686, 0.0543], ["Ga", 0.3316, 0.4987, 0.0551], ["Ga", 0.4999, 0.8309, 0.0562], ["Ga", 0.4987, 0.331, 0.0552], ["Ga", 0.6654, 0.665, 0.0557], ["Ga", 0.8333, 0.0006, 0.056], ["Ga", 0.6683, 0.1691, 0.0561], ["Ga", 0.8326, 0.5004, 0.0556], ["Ga", 0.0001, 0.8332, 0.0554], ["Ga", 0.0004, 0.3335, 0.0554], ["N", 0.0, 0.5, 0.0695], ["N", 0.1667, 0.8333, 0.0695], ["N", 0.0, 0.0, 0.0695], ["N", 0.1667, 0.3333, 0.0695], ["N", 0.3333, 0.6667, 0.0695], ["N", 0.3333, 0.1667, 0.0695], ["N", 0.5, 0.5, 0.0695], ["N", 0.6667, 0.8333, 0.0695], ["N", 0.5, 0.0, 0.0695], ["N", 0.6667, 0.3333, 0.0695], ["N", 0.8333, 0.6667, 0.0695], ["N", 0.8333, 0.1667, 0.0695], ["Ga", 0.0, 0.5, 0.1116], ["Ga", 0.1667, 0.8333, 0.1116], ["Ga", 0.0, 0.0, 0.1116], ["Ga", 0.1667, 0.3333, 0.1116], ["Ga", 0.3333, 0.6667, 0.1116], ["Ga", 0.3333, 0.1667, 0.1116], ["Ga", 0.5, 0.5, 0.1116], ["Ga", 0.6667, 0.8333, 0.1116], ["Ga", 0.5, 0.0, 0.1116], ["Ga", 0.6667, 0.3333, 0.1116], ["Ga", 0.8333, 0.6667, 0.1116], ["Ga", 0.8333, 0.1667, 0.1116], ["N", 0.1667, 0.6667, 0.1253], ["N", 0.3333, 1.0, 0.1253], ["N", 0.1667, 0.1667, 0.1253], ["N", 0.3333, 0.5, 0.1253], ["N", 0.5, 0.8333, 0.1253], ["N", 0.5, 0.3333, 0.1253], ["N", 0.6667, 0.6667, 0.1253], ["N", 0.8333, 1.0, 0.1253], ["N", 0.6667, 0.1667, 0.1253], ["N", 0.8333, 0.5, 0.1253], ["N", 0.0, 0.8333, 0.1253], ["N", 1.0, 0.3333, 0.1253], ["Ga", 0.1667, 0.6667, 0.1673], ["Ga", 0.3333, 1.0, 0.1673], ["Ga", 0.1667, 0.1667, 0.1673], ["Ga", 0.3333, 0.5, 0.1673], ["Ga", 0.5, 0.8333, 0.1673], ["Ga", 0.5, 0.3333, 0.1673], ["Ga", 0.6667, 0.6667, 0.1673], ["Ga", 0.8333, 1.0, 0.1673], ["Ga", 0.6667, 0.1667, 0.1673], ["Ga", 0.8333, 0.5, 0.1673], ["Ga", 0.0, 0.8333, 0.1673], ["Ga", 1.0, 0.3333, 0.1673], ["N", 0.0, 0.5, 0.1811], ["N", 0.1667, 0.8333, 0.1811], ["N", 0.0, 0.0, 0.1811], ["N", 0.1667, 0.3333, 0.1811], ["N", 0.3333, 0.6667, 0.1811], ["N", 0.3333, 0.1667, 0.1811], ["N", 0.5, 0.5, 0.1811], ["N", 0.6667, 0.8333, 0.1811], ["N", 0.5, 0.0, 0.1811], ["N", 0.6667, 0.3333, 0.1811], ["N", 0.8333, 0.6667, 0.1811], ["N", 0.8333, 0.1667, 0.1811], ["Ga", 0.0, 0.5, 0.2231], ["Ga", 0.1667, 0.8333, 0.2231], ["Ga", 0.0, 0.0, 0.2231], ["Ga", 0.1667, 0.3333, 0.2231], ["Ga", 0.3333, 0.6667, 0.2231], ["Ga", 0.3333, 0.1667, 0.2231], ["Ga", 0.5, 0.5, 0.2231], ["Ga", 0.6667, 0.8333, 0.2231], ["Ga", 0.5, 0.0, 0.2231], ["Ga", 0.6667, 0.3333, 0.2231], ["Ga", 0.8333, 0.6667, 0.2231], ["Ga", 0.8333, 0.1667, 0.2231], ["N", 0.1667, 0.6667, 0.2369], ["N", 0.3333, 1.0, 0.2369], ["N", 0.1667, 0.1667, 0.2369], ["N", 0.3333, 0.5, 0.2369], ["N", 0.5, 0.8333, 0.2369], ["N", 0.5, 0.3333, 0.2369], ["N", 0.6667, 0.6667, 0.2369], ["N", 0.8333, 1.0, 0.2369], ["N", 0.6667, 0.1667, 0.2369], ["N", 0.8333, 0.5, 0.2369], ["N", 0.0, 0.8333, 0.2369], ["N", 1.0, 0.3333, 0.2369], ["H", 0.3333, 1.0, 0.2588], ["H", 0.1667, 0.1667, 0.2588], ["H", 0.3333, 0.5, 0.2588], ["H", 0.5, 0.8333, 0.2588], ["H", 0.6667, 0.6667, 0.2588], ["H", 0.6667, 0.1667, 0.2588], ["H", 0.8333, 0.5, 0.2588], ["H", 0.0, 0.8333, 0.2588], ["H", 1.0, 0.3333, 0.2588], ["O", 0.0484, 0.6267, 0.7406], ["O", 0.8606, 0.559, 0.9085], ["O", 0.1785, 0.7389, 0.6907], ["O", 0.3582, 0.6704, 0.9601], ["Al", 0.498, 0.3256, 0.9369], ["O", 0.1959, 0.5255, 0.6849], ["O", 0.1084, 0.944, 0.8515], ["O", 0.6822, 0.1478, 0.7681], ["O", 0.6448, 0.7576, 0.8071], ["O", 0.4202, 0.4677, 0.8659], ["O", 0.2831, 0.9337, 0.9064], ["Er", 0.2463, 0.8375, 0.7676], ["Al", 0.9497, 0.4854, 0.8884], ["O", 0.5764, 0.3722, 0.8521], ["Al", 0.3517, 0.5929, 0.754], ["O", 0.3526, 0.9642, 0.7325], ["Al", 0.1969, 0.9673, 0.9359], ["Er", 0.363, 0.4376, 0.6774], ["O", 0.3126, 0.1873, 0.6443], ["Al", 0.8611, 0.8478, 0.9429], ["O", 0.595, 0.814, 0.8579], ["Al", 0.7305, 0.7972, 0.8413], ["O", 0.243, 0.3637, 0.8266], ["O", 0.5938, 0.1451, 0.834], ["Al", 0.699, 0.3303, 0.8385], ["O", 0.6829, 0.873, 0.7479], ["O", 0.8395, 0.3495, 0.8605], ["O", 0.8612, 0.9898, 0.691], ["O", 0.3296, 0.8479, 0.849], ["O", 0.179, 0.9806, 0.7866], ["O", 0.8395, 0.6602, 0.7], ["O", 0.7227, 0.647, 0.8577], ["O", 0.0027, 0.0014, 0.6422], ["O", 0.7483, 0.0442, 0.8146], ["O", 0.9851, 0.9913, 0.9627], ["O", 0.9633, 0.4941, 0.9608], ["O", 0.6746, 0.8494, 0.6425], ["Al", 0.9717, 0.3426, 0.9467], ["Er", 0.9272, 0.7672, 0.8832], ["Er", 0.2706, 0.7305, 0.9242], ["O", 0.5157, 0.2146, 0.9097], ["Er", 0.7235, 0.5921, 0.8003], ["O", 0.1118, 0.7397, 0.8094], ["O", 0.3201, 0.1793, 0.8301], ["Al", 0.1108, 0.3058, 0.7587], ["O", 0.5631, 0.4814, 0.9139], ["O", 0.7712, 0.4196, 0.8054], ["O", 0.5406, 0.9207, 0.6893], ["Al", 0.0396, 0.0652, 0.8486], ["Er", 0.3654, 0.0441, 0.8656], ["O", 0.1705, 0.3445, 0.6425], ["O", 0.1221, 0.3505, 0.959], ["O", 0.4631, 0.4392, 0.9625], ["O", 0.1688, 0.7971, 0.6405], ["Er", 0.4492, 0.7633, 0.8228], ["Al", 0.4086, 0.3656, 0.8341], ["Al", 0.6108, 0.07, 0.8015], ["Al", 0.8777, 0.5977, 0.732], ["Al", 0.8301, 0.5256, 0.945], ["Al", 0.1877, 0.4644, 0.8091], ["Al", 0.5865, 0.3135, 0.7228], ["O", 0.022, 0.8865, 0.9202], ["O", 0.0437, 0.2084, 0.867], ["O", 0.3442, 0.7281, 0.7369], ["Al", 0.1954, 0.6612, 0.6581], ["O", 0.9697, 0.1604, 0.7438], ["O", 0.1682, 0.9937, 0.6855], ["O", 0.8163, 0.193, 0.9613], ["Al", 0.1599, 0.1199, 0.6644], ["O", 0.8373, 0.1354, 0.6399], ["O", 0.7414, 0.796, 0.9111], ["O", 0.5017, 0.0373, 0.6436], ["O", 0.464, 0.7478, 0.9094], ["Al", 0.0607, 0.378, 0.6652], ["Al", 0.8406, 0.9885, 0.6543], ["Al", 0.0665, 0.8705, 0.8146], ["O", 0.1914, 0.4623, 0.7384], ["O", 0.8664, 0.9448, 0.859], ["Al", 0.1588, 0.7027, 0.8431], ["O", 0.3289, 0.1441, 0.9546], ["Er", 0.6835, 0.5104, 0.6643], ["O", 0.1444, 0.2295, 0.6906], ["O", 0.8864, 0.8054, 0.8118], ["O", 0.8463, 0.684, 0.6407], ["O", 0.5078, 0.497, 0.6418], ["Er", 0.6659, 0.7015, 0.7249], ["O", 0.0171, 0.6463, 0.8656], ["O", 0.8896, 0.3308, 0.9133], ["O", 0.0367, 0.0843, 0.8107], ["O", 0.7933, 0.6536, 0.7567], ["O", 0.0418, 0.3649, 0.787], ["O", 0.1997, 0.5672, 0.8393], ["Er", 0.8239, 0.9491, 0.7849], ["Er", 0.6792, 0.1813, 0.9247], ["Er", 0.8461, 0.3538, 0.7698], ["O", 0.8315, 0.6734, 0.9602], ["Er", 0.8149, 0.1326, 0.8587], ["O", 0.4767, 0.544, 0.7481], ["Al", 0.5244, 0.7864, 0.6665], ["O", 0.5063, 0.2939, 0.7551], ["O", 0.2484, 0.2769, 0.7713], ["Al", 0.6298, 0.8543, 0.8944], ["Er", 0.691, 0.1705, 0.6675], ["O", 0.6923, 0.817, 0.9625], ["O", 0.7737, 0.4136, 0.7312], ["O", 0.3219, 0.6041, 0.7901], ["O", 0.0424, 0.5058, 0.6429], ["Al", 0.2098, 0.1463, 0.799], ["Al", 0.4359, 0.3883, 0.7674], ["Er", 0.5301, 0.6399, 0.9395], ["Er", 0.3584, 0.9822, 0.6864], ["O", 0.4601, 0.9134, 0.7897], ["Al", 0.5877, 0.4996, 0.877], ["O", 0.1953, 0.8378, 0.9593], ["O", 0.4998, 0.4487, 0.8021], ["Er", 0.2084, 0.4237, 0.8719], ["O", 0.922, 0.2723, 0.6889], ["O", 0.6688, 0.3617, 0.9569], ["O", 0.5342, 0.4067, 0.6987], ["O", 0.3657, 0.7033, 0.6437], ["O", 0.7016, 0.346, 0.6437], ["O", 0.5708, 0.1667, 0.7043], ["Al", 0.1795, 0.6142, 0.7177], ["O", 0.134, 0.5384, 0.8993], ["Al", 0.971, 0.1561, 0.706], ["Er", 0.0154, 0.7962, 0.6711], ["Er", 0.5515, 0.9702, 0.7362], ["O", 0.5243, 0.6563, 0.6883], ["O", 0.6848, 0.0345, 0.8957]]}, "definitions": "The barrier for holes is the channel's valence edge less the insulator's, and that for electrons is the insulator's conduction edge less the channel's. By our own rule, the glass's valence edge passes over one filled level for every 20 anions, which in oxides usually puts it 0.2 to 0.7 eV under the highest, and with nitrogen can put it further. Its conduction edge passes over up to as many empty levels that are spread over fewer than ten atoms.", "run_times": ["r²SCAN and HSE06 on the channel's crystal in our DFT code (4 atoms): 11 s on 16 vCPUs (Intel Xeon).", "melt, quench and vibrations of the glass with PET-MAD, 6 runs (110 atoms): 2,093 to 2,158 s each on 4 vCPUs (AMD EPYC).", "r²SCAN relaxation of the glass in our DFT code, 6 runs (110 atoms): 193 to 524 s each on 16 vCPUs (AMD EPYC, Intel Xeon).", "levels of the glass in our DFT code, once with HSE06 and twice with dielectric-dependent PBE0, 6 runs (110 atoms): 209 to 415 s each on 16 vCPUs (AMD EPYC, Intel Xeon).", "melt and quench of the insulator on the channel with PET-MAD, 10 runs (297 atoms): 701 to 1,843 s each on 16 vCPUs (AMD EPYC, Intel Xeon).", "r²SCAN relaxation of the stack in our DFT code, 10 runs (387 atoms): 411 to 1,306 s each on 16 vCPUs (Intel Xeon)."]}